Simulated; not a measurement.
{"formula": "CaLa2HfP4", "space_group": "P2/m", "property": "band gap", "method": {"name": "HSE06, without phonons or spin–orbit coupling, but for the values that name the coupling", "program": "dft", "known_error": "In our tests HSE06 closed several narrow gaps, of up to 0.3 eV, and an optical one of 0.75 eV. A zero can also be false where the real crystal has a lower symmetry."}, "values": {"band_gap_eV": 0.0, "band_gap_with_spin_orbit_eV": 0.0}, "structure": {"cell": {"a": 7.02, "b": 4.083, "c": 7.126, "beta": 109.16}, "sites": [["Ca", "1a", 0, 0, 0], ["La", "1e", 0.5, 0.5, 0], ["La", "1g", 0.5, 0, 0.5], ["Hf", "1f", 0, 0.5, 0.5], ["P", "2m", 0.2222, 0, 0.7276], ["P", "2n", 0.2305, 0.5, 0.2621]], "relaxed_in": "r²SCAN", "starting_structure": "a calculated one from the Alexandria database"}, "ground_state": {"method": "r²SCAN", "program": "dft", "energy_above_hull_meV_per_atom": 89, "band_gap_eV": 0.0, "band_gap_with_spin_orbit_eV": 0.0, "magnetic_order": "none"}, "notes_on_the_results": {"notes": ["The valence and conduction bands overlap, by at least 0.41 eV.", "When HSE06 is made self-consistent with spin–orbit coupling, any gap is still under 0.05 eV."]}, "run_times": {"this_property": ["HSE06 single point with band energies (8 atoms, 80 k-points, bands at 6 k-points): 21 s on 16 vCPUs (AMD EPYC).", "HSE06+SOC single point with band energies (8 atoms, 80 k-points, bands at 2 k-points): 2.4 min on 16 vCPUs (AMD EPYC).", "Together these used 45 vCPU-minutes."]}}